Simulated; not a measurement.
{"material": "amorphous Al₄₃Mg₂₃Si₁₈B₁₆ oxynitride with 47% N", "nominal_atomic_percent": {"Al": 19.6, "B": 7.29, "Mg": 10.48, "N": 25.58, "O": 28.85, "Si": 8.2}, "how_its_cells_were_made": "The learned potential PET-MAD-S 1.6 cooled 6 melts of about 101 atoms (starting temperature 3700 to 4300 K) at 100 to 120 K/ps, with its pressure corrected to DFT's, to 45% of their starting temperature, and then to 300 K in a few ps. VASP, in r²SCAN+rVV10 without spin, then relaxed each glass's atoms and volume at 0 K. Springs kept the hot anions from pairing. So fast a quench leaves more disorder than a real glass has, and the composition may really crystallise or unmix.", "caution": "Some of these results are doubtful; see the notes after them.", "cell": "Number 4 of 6. One cell's values scatter about the glass's.", "atoms_in_the_cell": {"Al": 20, "B": 8, "Mg": 11, "N": 26, "O": 30, "Si": 8}, "structure": {"method": "A learned potential's quench, last relaxed in r²SCAN+rVV10 by our DFT code.", "cubic_cell_side_angstrom": 10.508, "positions_angstrom": {"Al": [[4.36, 1.33, 8.76], [7.83, 8.74, 9.55], [6.65, 0.22, 1.85], [1.59, 0.02, 4.74], [7.86, 5.54, 10.47], [10.31, 8.1, 5.85], [2.01, 4.63, 2.0], [1.36, 2.39, 0.05], [2.93, 7.57, 5.34], [2.25, 1.87, 2.53], [0.27, 0.08, 9.46], [4.45, 2.83, 0.85], [5.22, 9.08, 9.94], [0.55, 5.17, 10.2], [5.21, 2.4, 3.74], [5.96, 9.85, 4.28], [9.22, 3.07, 9.1], [4.02, 5.16, 3.39], [2.64, 3.09, 5.35], [8.59, 3.26, 4.71]], "B": [[2.98, 0.36, 0.09], [6.27, 3.32, 9.36], [7.02, 1.45, 7.96], [1.78, 1.17, 7.28], [3.8, 6.7, 9.35], [7.53, 0.82, 4.3], [6.84, 4.56, 3.56], [7.24, 2.44, 2.17]], "Mg": [[5.65, 4.33, 6.09], [9.52, 0.03, 3.02], [9.5, 3.06, 1.46], [6.77, 8.01, 1.89], [7.98, 5.73, 6.18], [10.49, 7.3, 1.76], [8.34, 0.81, 10.33], [9.81, 0.84, 6.46], [3.09, 3.76, 8.26], [1.8, 6.19, 7.52], [5.13, 5.58, 0.44]], "N": [[10.15, 4.25, 5.11], [5.12, 9.22, 2.76], [9.43, 5.36, 7.57], [9.35, 4.46, 10.43], [2.21, 4.69, 3.96], [6.81, 9.51, 0.39], [6.2, 1.2, 4.68], [4.88, 2.95, 9.52], [4.45, 7.42, 10.21], [3.82, 4.51, 1.63], [7.6, 10.12, 3.47], [7.41, 2.43, 8.94], [5.8, 2.05, 1.95], [1.66, 10.23, 0.12], [7.75, 3.57, 2.99], [5.72, 0.96, 7.64], [1.76, 1.48, 5.87], [5.5, 4.29, 3.97], [2.96, 1.69, 0.82], [1.27, 0.44, 2.98], [10.22, 1.78, 10.05], [6.02, 9.01, 5.87], [1.24, 6.86, 5.61], [6.3, 8.69, 8.31], [8.19, 1.5, 1.67], [4.1, 10.45, 9.88]], "O": [[0.08, 9.72, 5.25], [6.55, 4.63, 9.68], [3.31, 5.75, 8.65], [0.63, 6.59, 9.13], [7.51, 3.84, 5.93], [3.91, 3.65, 6.4], [3.78, 7.01, 3.8], [7.93, 0.45, 7.33], [1.47, 4.31, 6.98], [7.46, 5.76, 3.99], [2.91, 9.2, 4.57], [8.48, 7.04, 9.54], [8.88, 7.34, 5.16], [1.04, 3.11, 1.86], [10.33, 6.13, 3.41], [9.23, 9.76, 9.54], [1.13, 5.88, 1.17], [6.18, 6.25, 6.73], [1.68, 3.91, 9.77], [6.77, 6.21, 1.15], [9.77, 8.11, 7.51], [9.84, 2.72, 7.42], [3.92, 7.57, 6.77], [10.35, 9.19, 1.77], [8.78, 1.46, 4.69], [2.67, 1.74, 8.2], [8.59, 7.52, 2.37], [2.38, 8.55, 2.11], [0.81, 0.28, 7.78], [3.41, 2.27, 3.81]], "Si": [[8.77, 6.68, 3.69], [10.35, 4.14, 6.81], [1.32, 9.79, 1.71], [9.69, 6.77, 8.39], [0.8, 5.44, 4.6], [6.46, 10.03, 7.15], [3.65, 8.58, 3.12], [5.58, 7.73, 6.92]]}}, "density": {"method": "The volume that VASP's r²SCAN+rVV10 gave after the learned potential's quench.", "known_error": "It was 4% from the measured density (root mean square) in 45 oxide glasses and dense films.", "g_per_cm3": 2.81}, "thermal_conductivity": {"method": "Calculated by the harmonic theory of Allen and Feldman, in r²SCAN+rVV10 without spin, by our plane-wave PAW DFT code. That relaxed the cell's atoms again at its volume, to 0.003 eV/Å, and found its force constants by perturbation theory, at 500 eV and Γ. They were interpolated to 4×4×4 wavevectors, with the long-ranged forces of the Born charges. A mode's diffusivity sums its couplings to the others by the heat flux, and we gave that sum's delta function a Gaussian's standard deviation of 1.5 meV, which is four spacings of the lower half of the modes. The modes have Bose–Einstein statistics, and the structure is frozen at every temperature. Anharmonicity, the long free paths of sound waves, any electrons' heat and a film's interfaces are left out.", "known_error": "It usually reads low, and it failed its check on films. For about 55 bulk oxide glasses at room temperature, it gave a median 0.8 of the measured value, and 0.65 to 1.1 for eight in ten. About a quarter of those were measured as diffusivities, which we multiplied by our own heat capacities. For 19 oxide and nitride films the median was 0.8 too, but that range was 0.5 to 1.6, and it predicted the changes between one laboratory's films no better than assuming none. In–Zn and In–Ga–Zn oxides read 0.45 to 0.75, and no oxide of Hf or Zr could be checked. Other temperatures are nearly unchecked, and the cold values can be much lower still, as Si₃N₄'s was at 100 K.", "at_300_k_w_per_m_k": 1.18, "along_x_y_and_z_at_300_k_w_per_m_k": [1.24, 1.21, 1.1], "by_temperature_w_per_m_k": {"100 K": 0.498, "150 K": 0.763, "200 K": 0.952, "250 K": 1.08, "300 K": 1.18, "400 K": 1.3, "500 K": 1.37, "600 K": 1.42}}, "dielectric_response": {"method": "Perturbation theory in r²SCAN+rVV10 by our DFT code, on a shifted 2×2×2 mesh, with the ions' part from the harmonic modes at Γ. One soft mode can dominate that part in a cell.", "known_error": "These weren't themselves checked against measurements. In 356 oxide cells both constants were a median 2% above those of a method in VASP, whose static constant erred by about 25% against measured oxides. That one was 1.6 to 1.8 times too high for five of nine films with much La or Zr, and only 0.4 to 0.6 of the four highest measured constants, those of Nb₂O₅, SrTa₂O₆, LaLuO₃ and a bismuth borate.", "electronic_dielectric_constant": 3.25, "static_dielectric_constant": 9.65, "mean_born_charges_e": {"Al": 2.6, "B": 1.8, "Mg": 2.06, "N": -2.18, "O": -1.89, "Si": 3.02}}, "notes_on_the_results": {"caution": ["In this cell, as last relaxed in r²SCAN+rVV10 by our DFT code, boron has only two neighbours within 2 Å at 1 of 8 sites. The learned potential's fast quench often leaves such atoms, which a real glass needn't have. In r²SCAN+rVV10, cells with them typically have a harmonic mode at 1,800 to 2,100 cm⁻¹, which cells without them lack."]}, "run_times": ["r²SCAN+rVV10 relaxation, perturbation theory with a field and Allen–Feldman sums in our DFT code (103 atoms): 406 s on 16 vCPUs (AMD EPYC)."]}